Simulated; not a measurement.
{"defect": "N in place of Si", "place": "8.6 Å into the Si₀.₇₅Ge₀.₂₅ from interface 2, strained Si₀.₇₅Ge₀.₂₅(001) under SiO₂", "stack": "SiO₂ on strained Si₀.₇₅Ge₀.₂₅(001)", "series": ["N on the Si site of Si₀.₇₅Ge₀.₂₅ in a stack of SiO₂ on strained Si₀.₇₅Ge₀.₂₅(001), by its depth at interface 2, strained Si₀.₇₅Ge₀.₂₅(001) under SiO₂"], "model": "The clean cell has 208 atoms and is 10.9 × 10.9 Å in the plane. It repeats 18 Å of Si₀.₇₅Ge₀.₂₅ and 12 Å of amorphous SiO₂, with no vacuum. In the plane the Si₀.₇₅Ge₀.₂₅ has r²SCAN's lattice constant of Si (a = 5.444 Å). The alloy is ordered, but its atoms that bond to the film's anions are all Si, and so are those that bear H. Its band edges are those of a 16-atom cell of another order, which in r²SCAN lay within 0.06 eV (about 10% of the gap) of the mean of six random 64-atom ones. The film is one small, fully bonded network of about 2.2 g/cm³, which stands in for the glass. The channel's atoms with one, two and three bonds to O number 2, 5 and 2 at interface 1, and 2, 5 and 0 at interface 2. The cell has the bonds of a model of SiO₂ on Si(001). That is one of 48 networks that were annealed by switching bonds under a model of springs, with six H atoms on chosen sorts of site. The learned potential PET-MAD relaxed the lowest, and r²SCAN chose among eight for a low energy, a clean gap, a small field in the channel and a usual density. The cell was aged until 47 anneals and pushes with PET-MAD proposed nothing that r²SCAN put 0.01 eV lower. r²SCAN then relaxed its atoms and its period. A real interface has many local structures, and this is only one. The disorder of so small a cell leaves a built-in field of about 0.5 V/nm in the film, in HSE06, which shifts its levels with depth. The alloy's order has two planes of pure Si and two of half Ge in turn, which a trend with depth will follow. The three planes beside interface 2 have no Ge.", "method": "Plane-wave PAW DFT in our DFT code, with waves that fade out about a cutoff of 510 eV and end at 561, the one k-point (¼, ¼, ¼) and 0.01 eV of Gaussian smearing. The meta-GGA r²SCAN and the screened hybrid HSE06 each relaxed all the atoms, at a fixed lattice. The learned potential PET-MAD, which knows no charge, relaxed 48 starts near this site and proposed 15 forms. Rough neutral single points, and then the relaxed states' orbitals, suggested which charges could be stable with the Fermi level between about -0.2 and 1.2 eV on HSE06's scale below. No charge past ±4 was tried, nor past ±2 in a cell that differs from the clean one only by an O atom or an added H. r²SCAN relaxed the likeliest forms, and some that were built by rule, with the charge +1, 0 or −1. In each charge that it held, it also relaxed any new form among the lowest two that another learned potential found from those forms and 32 or more distortions. That search had two rounds, whose starts and forms are counted together, repeats included. The second had more and other distortions, and handed up to twice as many forms to r²SCAN. HSE06 relaxed the lowest of them and further starts, with the charge +1, 0 or −1. Each charge's lowest state was then solved again, in every functional, with a free spin and a search for lower electronic states. A charge counts only if it stays at the defect. Its periodic images are removed by this study's own solution of Komsa and Pasquarello's model, with a Gaussian charge and a fitted dipole between layers of calculated permittivity, lined up at the far atoms. As a check, HSE06 relaxed each state again in a cell of twice the area, without that search. A layer's band edges are calculated apart, in the same functional on a k-mesh, and lined up by the potential at its inner atoms. They are the bulk material's, and lack a thin layer's confinement, though a monolayer's are those of the lone sheet. A crystal's have r²SCAN's shift from spin–orbit coupling, which nothing else has, and a glass's lie in the tails of its bands. No energy has vibrations or temperature.", "known_errors": "Against 10 measured levels of dangling bonds at Si and SiC under SiO₂, HSE06 was 0.58 eV off on average (28% of the gap). That failed our check, as it did no better between like cases than predicting no change. On Si its +1/0 levels were on average 0.31 eV too low (28%), and its 0/−1 levels 0.13 eV too high (12%). On SiC those of a C adatom over a second-layer C, which may not be the measured centre, were 2.01 eV too high (62%). Against 46 measured levels of main-group defects in bulk crystals, placed in the middle of such stacks' channels, HSE06 gave a value for 43, and was 0.13 eV off on average (7% of the gap). That missed our marks, but beat predicting no change between like cases. Against 24 measured levels of transition metals placed likewise, HSE06 was 0.18 eV off on average (13% of the gap). That passed our check. Against 9 measured levels in insulators, which are less surely assigned, HSE06 gave a value for 7, and was 0.54 eV off on average (8% of the insulator's calculated gap), mostly too low. That missed our marks, but beat predicting no change between like cases. Against 36 measured valence offsets at insulators, HSE06 was 0.73 eV off on average (36% of their size), mostly too low. That missed our marks, but beat predicting no change between like cases. HSE06's isotropic hyperfine couplings were a median of 22% from 9 measured ones. That missed our marks, but beat predicting no change between like cases. A 4×4 k-mesh moved r²SCAN's formation energies of seven defects by up to 0.03 eV (about 1%) in a stack on Si that is 12 Å wide, and a Si vacancy's by 0.18 eV (about 5%) in one of 11 Å. The search for forms had one round unless the method says two, and it can miss a lower one, above all in a glass. After one round, a harder search put some charge over 0.1 eV lower in r²SCAN in 18 of 70 random defects, by 0.55 eV on average (19% of those formation energies) and up to 1.3. After two, a third round did so in 8 of 50 others, by 0.47 eV on average (23% of those formation energies) and up to 1.0. A state with fewer than two unpaired electrons had our DFT code's light search for lower electronic states, and its standard one lowered none of 180 such states. In 139 defects, VASP's r²SCAN levels on the same structures differed by 0.02 eV on average (0.8% of the first layer's HSE06 gap).", "conventions": "Edges, levels and orbitals count from each functional's own valence edge of Si₀.₇₅Ge₀.₂₅, where that layer comes nearest to the defect. A formation energy has the Fermi level there, and exchanges atoms with N₂ molecules and Si. A solid element has its r²SCAN structure, a dense k-mesh, and no spin unless it's Cr, Mn, Fe, Co or Ni. Atoms keep their numbers in the clean stack. The near atoms' places count from the defect's centre, with z across the layers. Each is at its periodic image nearest that, so a bond may cross the cell's edge. An IAO charge is an atom's charge in our DFT code's intrinsic atomic orbitals. A distortion includes any shift of whole layers against each other, which so small a cell can exaggerate.", "the_site_in_the_clean_stack_in_HSE06": {"atoms": [{"atom": "Si56", "bonds_angstrom": ["Si 2.345", "Si 2.345", "Si 2.347", "Ge 2.383"], "bond_angles_degrees": [108.8, 108.9, 109.6, 109.7, 109.7, 110.2], "iao_charge": 0.02}]}, "band_edges_eV": {"HSE06": {"Si₀.₇₅Ge₀.₂₅": {"valence": 0.0, "conduction": 0.91}, "amorphous SiO₂": {"valence": -4.42, "conduction": 3.05}}, "HISS": {"Si₀.₇₅Ge₀.₂₅": {"valence": 0.0, "conduction": 1.17}, "amorphous SiO₂": {"valence": -4.94, "conduction": 3.6}}, "TASK": {"Si₀.₇₅Ge₀.₂₅": {"valence": 0.0, "conduction": 0.84}, "amorphous SiO₂": {"valence": -4.18, "conduction": 4.32}}, "r²SCAN": {"Si₀.₇₅Ge₀.₂₅": {"valence": 0.0, "conduction": 0.57}, "amorphous SiO₂": {"valence": -3.8, "conduction": 2.56}}, "G₀W₀ from HSE06, in the bulk crystal, on HSE06's scale, with no like correction to the defect's levels": {"known_error": "G₀W₀'s edges aren't shown to be better than the hybrids'. It has no vertex terms or vibrations, its gap of Si is 1.41 eV, or 26% over the 1.12 measured at room temperature, and a start from r²SCAN made seven crystals' gaps 6 to 15% narrower.", "Si₀.₇₅Ge₀.₂₅": {"valence": -0.55, "conduction": 0.63}}}, "lowest held charges as the Fermi level rises through the gap of Si₀.₇₅Ge₀.₂₅": {"HSE06": ["+1", "0", "−1"], "HISS": ["+1", "0", "−1"], "TASK": ["0", "−1"], "r²SCAN": ["0", "−1"]}, "charge_transition_levels": [{"charges": "+1/0", "eV": {"HSE06": 0.02, "HISS": 0.14, "TASK": -0.24, "r²SCAN": -0.21}, "against Si₀.₇₅Ge₀.₂₅": {"in the gap": ["HSE06", "HISS"], "under the valence edge": ["TASK", "r²SCAN"]}, "in_HSE06": {"both_charges_can_be_the_lowest": true, "from the edges of Si₀.₇₅Ge₀.₂₅, eV": {"over_valence": 0.02, "under_conduction": 0.89}, "from the edges of amorphous SiO₂, eV": {"over_valence": 4.44, "under_conduction": 3.03}, "at the fixed atoms of charge +1": {"vertical_level_eV": 0.21, "relaxation_energy_eV": 0.19}, "at the fixed atoms of charge 0": {"vertical_level_eV": -0.2, "relaxation_energy_eV": 0.22}, "eV in a cell of twice the area": 0.08}}, {"charges": "0/−1", "eV": {"HSE06": 0.55, "HISS": 0.83, "TASK": 0.43, "r²SCAN": 0.32}, "against Si₀.₇₅Ge₀.₂₅": {"in the gap": ["HSE06", "HISS", "TASK", "r²SCAN"]}, "in_HSE06": {"both_charges_can_be_the_lowest": true, "mass_weighted_distortion_angstrom_root_u": 3.3, "from the edges of Si₀.₇₅Ge₀.₂₅, eV": {"over_valence": 0.55, "under_conduction": 0.36}, "from the edges of amorphous SiO₂, eV": {"over_valence": 4.97, "under_conduction": 2.5}, "at the fixed atoms of charge 0": {"vertical_level_eV": 0.8, "relaxation_energy_eV": 0.25}, "at the fixed atoms of charge −1": {"vertical_level_eV": 0.23, "relaxation_energy_eV": 0.32}, "eV in a cell of twice the area": 0.59}}], "U = E(q+1) + E(q−1) − 2E(q), in eV, by q": {"0": {"HSE06": 0.53, "HISS": 0.69, "TASK": 0.67, "r²SCAN": 0.53}}, "charge_states": [{"charge": "+1", "formation_energy_eV": {"HSE06": 1.43, "HISS": 1.45, "r²SCAN": 1.43}, "in_HSE06": {"net_spin_moment_mu_B": 0, "atoms": [{"atom": "N209", "bonds_angstrom": {"Si64": 1.857, "Si48": 1.869, "Si43": 1.871}, "bond_angles_degrees": [114.4, 115.3, 115.6], "iao_charge": -0.92}], "new_bonds_angstrom": {"Si43–N209": 1.87, "Si48–N209": 1.87, "Si64–N209": 1.86}, "largest_move_of_a_host_atom_angstrom": {"within 5 Å": 0.4, "beyond": 0.14}, "localised_orbitals": [{"eV": 0.2, "spin": "both", "filling": 0.0, "share_on_the_near_atoms": 0.63, "largest_shares": {"Ge59": 0.34, "N209": 0.06}}], "included_correction_for_periodic_images_eV": 0.02, "near_atoms_angstrom": {"N209": [0.11, -0.11, 0.11], "Si64": [-0.87, 0.88, 1.34], "Si43": [1.35, 0.89, -0.88], "Si48": [-0.86, -1.37, -0.87], "Ge59": [1.84, -1.88, 1.85], "Si40": [0.22, 2.35, -2.35], "Ge39": [-2.37, -0.23, -2.39], "Si55": [-2.39, 2.39, 0.28], "Si72": [0.27, 2.25, 2.93], "Si38": [0.33, -2.91, -2.29], "Si53": [-2.31, -2.92, 0.32], "Si51": [2.92, 2.32, 0.31], "Ge71": [-2.25, -0.29, 2.98], "Ge35": [2.95, -0.27, -2.33], "Si46": [-1.08, 3.8, -1.05], "Si47": [-3.82, 1.11, -1.07], "Si32": [-1.07, 1.11, -3.87]}}, "change of HSE06's formation energy in a cell of twice the area, eV": 0.0, "higher_forms_without_the_electronic_search": {"r²SCAN": [{"eV_higher": 0.6, "net_spin_moment_mu_B": 0, "new_bonds_angstrom": {"Si43–N209": 1.81, "Si48–Ge59": 2.53, "Si48–N209": 1.8, "Si64–N209": 1.81}, "broken_bonds_angstrom": {"Ge39–Si48": 3.4}}, {"eV_higher": 0.74, "net_spin_moment_mu_B": 0, "new_bonds_angstrom": {"Si43–Ge59": 2.53, "Si43–N209": 1.8, "Si48–N209": 1.82, "Si64–N209": 1.81}, "broken_bonds_angstrom": {"Si40–Si43": 3.41}}, {"eV_higher": 0.85, "net_spin_moment_mu_B": 0, "new_bonds_angstrom": {"Si43–N209": 1.82, "Si48–N209": 1.81, "Ge59–Si64": 2.49, "Si64–N209": 1.79}, "broken_bonds_angstrom": {"Si55–Si64": 3.75}}]}}, {"charge": "0", "formation_energy_eV": {"HSE06": 1.45, "HISS": 1.59, "r²SCAN": 1.22}, "in_HSE06": {"net_spin_moment_mu_B": 1, "atoms": [{"atom": "N209", "bonds_angstrom": {"Si64": 1.826, "Si48": 1.839, "Si43": 1.842}, "bond_angles_degrees": [116.9, 118.2, 118.3], "iao_charge": -0.95}, {"atom": "Ge59", "bonds_angstrom": {"Si49": 2.352, "Si70": 2.364, "Ge67": 2.404}, "bond_angles_degrees": [109.5, 110.0, 113.1], "iao_charge": -0.06, "iao_charge_in_the_clean_stack": -0.07}], "new_bonds_angstrom": {"Si43–N209": 1.84, "Si48–N209": 1.84, "Si64–N209": 1.83}, "largest_move_of_a_host_atom_angstrom": {"within 5 Å": 0.4, "beyond": 0.16}, "hirshfeld_spins": {"Ge59": 0.44}, "hyperfine_couplings_MHz": [{"atom": "Ge59", "isotope": "Ge-73", "isotropic": -127.9, "principal_values": [-176.4, -103.9, -103.4]}, {"atom": "N209", "isotope": "N-14", "isotropic": 37.9, "principal_values": [35.4, 35.4, 43.0]}, {"atom": "Si58", "isotope": "Si-29", "isotropic": -31.0, "principal_values": [-39.1, -27.5, -26.3]}, {"atom": "Si49", "isotope": "Si-29", "isotropic": -2.5, "principal_values": [-9.5, 0.1, 2.0]}], "localised_orbitals": [{"eV": 0.84, "spin": "down", "filling": 0.0, "share_on_the_near_atoms": 0.49, "largest_shares": {"Ge59": 0.28, "N209": 0.06, "Si49": 0.05, "Si70": 0.05}}], "included_correction_for_periodic_images_eV": 0.0, "near_atoms_angstrom": {"N209": [0.0, 0.0, 0.0], "Si64": [-0.89, 0.91, 1.31], "Si48": [-0.89, -1.34, -0.89], "Si43": [1.32, 0.92, -0.9], "Ge59": [1.74, -1.78, 1.75], "Si40": [0.22, 2.38, -2.37], "Ge39": [-2.4, -0.23, -2.4], "Si55": [-2.4, 2.41, 0.28], "Si72": [0.28, 2.24, 2.92], "Si38": [0.33, -2.89, -2.27], "Si53": [-2.3, -2.9, 0.33], "Si51": [2.9, 2.31, 0.31], "Ge71": [-2.24, -0.29, 2.97], "Ge35": [2.94, -0.27, -2.31], "Si46": [-1.08, 3.82, -1.04], "Si47": [-3.83, 1.12, -1.06], "Si32": [-1.08, 1.12, -3.87], "Si49": [3.1, -3.07, 0.33], "Ge67": [3.1, -0.35, 3.11], "Si70": [0.34, -3.09, 3.14]}}, "change of HSE06's formation energy in a cell of twice the area, eV": 0.06, "higher_forms_without_the_electronic_search": {"r²SCAN": [{"eV_higher": 0.44, "net_spin_moment_mu_B": 1, "new_bonds_angstrom": {"Si43–N209": 1.82, "Si48–N209": 1.82, "Ge59–N209": 2.01}}, {"eV_higher": 0.51, "net_spin_moment_mu_B": 1, "new_bonds_angstrom": {"Si43–N209": 1.81, "Ge59–N209": 2.01, "Si64–N209": 1.81}}]}}, {"charge": "−1", "formation_energy_eV": {"HSE06": 2.0, "HISS": 2.42, "r²SCAN": 1.55}, "in_HSE06": {"net_spin_moment_mu_B": 0, "atoms": [{"atom": "N209", "bonds_angstrom": {"Si64": 1.804, "Si48": 1.819, "Si43": 1.821}, "bond_angles_degrees": [118.9, 120.0, 120.5], "iao_charge": -0.99}], "new_bonds_angstrom": {"Si43–N209": 1.82, "Si48–N209": 1.82, "Si64–N209": 1.8}, "largest_move_of_a_host_atom_angstrom": {"within 5 Å": 0.42, "beyond": 0.18}, "included_correction_for_periodic_images_eV": 0.02, "near_atoms_angstrom": {"N209": [-0.13, 0.13, -0.13], "Si48": [-0.91, -1.31, -0.9], "Si64": [-0.91, 0.93, 1.29], "Si43": [1.3, 0.95, -0.91], "Ge59": [1.56, -1.63, 1.57], "Si40": [0.21, 2.41, -2.38], "Ge39": [-2.42, -0.23, -2.41], "Si55": [-2.42, 2.42, 0.28], "Si38": [0.33, -2.88, -2.24], "Si72": [0.29, 2.22, 2.91], "Si53": [-2.28, -2.89, 0.34], "Si51": [2.9, 2.3, 0.32], "Ge71": [-2.22, -0.3, 2.97], "Ge35": [2.93, -0.27, -2.29], "Si46": [-1.08, 3.83, -1.04], "Si47": [-3.84, 1.12, -1.05], "Si32": [-1.09, 1.13, -3.86]}}, "change of HSE06's formation energy in a cell of twice the area, eV": 0.11, "higher_forms_without_the_electronic_search": {"r²SCAN": [{"eV_higher": 0.58, "net_spin_moment_mu_B": 0, "new_bonds_angstrom": {"Si43–N209": 1.79, "Si48–N209": 1.8, "Ge59–N209": 1.98}}, {"eV_higher": 0.74, "net_spin_moment_mu_B": 0, "new_bonds_angstrom": {"Si43–N209": 1.8, "Ge59–N209": 1.98, "Si64–N209": 1.79}}, {"eV_higher": 1.45, "net_spin_moment_mu_B": 0, "new_bonds_angstrom": {"Si43–N209": 1.81, "Si48–N209": 1.81, "Si55–N209": 1.82, "Ge61–Si64": 2.6}, "broken_bonds_angstrom": {"Si55–Ge61": 3.61}}]}}], "agreement_of_the_functionals": {"formation_energies_of_one_sign": "3 of 3"}, "run_times": ["r²SCAN relaxation in our DFT code (208 atoms): 37 s on 16 vCPUs (AMD EPYC).", "search of the defect's forms with the learned potential PET-MAD, 2 runs (208 atoms): 198 to 217 s each on 16 vCPUs (AMD EPYC, Intel Xeon).", "r²SCAN single point with a search for lower states in our DFT code (208 atoms): 97 s on 16 vCPUs (AMD EPYC).", "r²SCAN rough single points on the proposed forms in our DFT code, 4 runs (208 atoms): 80 to 116 s each on 16 vCPUs (AMD EPYC 9755, Intel Xeon 6975P-C).", "r²SCAN relaxation in our DFT code, 23 runs (208 atoms): 11 to 21 s each on one H100.", "relaxations with a learned potential, and not DFT, 6 runs (208 atoms): 5 to 8 s each on one shared H100.", "r²SCAN single point with a search for lower states in our DFT code, 3 runs (208 atoms): 11 to 12 s each on one H100.", "HSE06 relaxation in our DFT code (208 atoms): 221 s on 16 vCPUs (AMD EPYC).", "HSE06 single point with a search for lower states in our DFT code, 8 runs (208 atoms): 30 to 34 s each on one H100.", "HSE06 relaxation in our DFT code, 6 runs (208 to 416 atoms): 16 to 51 s each on one H100.", "HISS single point with a search for lower states in our DFT code, 3 runs (208 atoms): 44 to 45 s each on one H100.", "HISS single point with a search for lower states in our DFT code (208 atoms): 58 s on one H200.", "TASK single point with a search for lower states in our DFT code, 3 runs (208 atoms): 12 to 13 s each on one H100.", "TASK single point with a search for lower states in our DFT code (208 atoms): 91 s on 16 vCPUs (AMD EPYC).", "HSE06 relaxation in our DFT code (416 atoms): 40 s on one H200."]}